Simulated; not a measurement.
{"formula": "Tl3V2Cl7", "space_group": "Cmmm", "property": "band gap", "method": {"name": "HSE06, without phonons or spin–orbit coupling, but for the values that name the coupling", "program": "dft", "known_error": "In our tests on 44 magnetic insulators of 3d metals, HSE06 missed the measured gap, mostly an edge of absorption, by 0.7 eV on average, and was usually too wide."}, "notes": ["Whether the gap is direct is judged in the zone of the magnetic cell, which is twice as large as the crystal's primitive cell and folds its bands.", "Excitations within a partly filled d shell can absorb light far below this gap.", "That is with the moments along c, and is only an estimate, since a magnet's band edges may be other states in the two methods.", "The remaining notes are on the crystal's structure and ground state.", "r²SCAN+U+rVV10 can choose the wrong magnetic order, or give one to a crystal that really has none."], "caution": "The crystal's structure or ground state is in some doubt; see the notes after the results.", "structure": {"cell": {"a": 4.951, "b": 24.746, "c": 4.87}, "sites": [["Tl", "2a", 0, 0, 0], ["Tl", "4i", 0, 0.1902, 0], ["V", "4j", 0, 0.3986, 0.5], ["Cl", "2c", 0.5, 0, 0.5], ["Cl", "4i", 0, 0.4005, 0], ["Cl", "4j", 0, 0.0989, 0.5], ["Cl", "4j", 0, 0.3001, 0.5]], "relaxed_in": "r²SCAN+U+rVV10 (U = 1 eV on V)", "starting_structure": "a calculated one from the Alexandria database"}, "values": {"band_gap_eV": 2.94, "gap_type": "indirect, but nearly direct", "least_direct_gap_eV": 2.96, "band_gap_with_spin_orbit_eV": 2.7, "sizes_of_the_largest_moments_within_atomic_spheres_μB": {"V": 2.46}}, "ground_state": {"method": "r²SCAN+U+rVV10", "program": "dft", "energy_above_hull_meV_per_atom": 32, "band_gap_eV": 2.22, "band_gap_with_spin_orbit_eV": 1.98, "magnetic_order": "antiferromagnetic"}, "notes_on_the_results": {"notes": ["The gap with spin–orbit coupling is HSE06's, less the 0.24 eV that the coupling takes from the gap in r²SCAN+U+rVV10 on this structure.", "The remaining notes are on the crystal's structure and ground state.", "The crystal's strongest bonds, judged by their lengths, formed layers before its relaxation, and now form a three-dimensional network."]}, "run_times": {"this_property": ["HSE06 single point with band energies (24 atoms, 16 k-points, bands at 4 k-points, spin-polarised): 34 s on 16 vCPUs (AMD EPYC)."]}}